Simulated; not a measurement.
{"formula": "Rb5As2Br2", "space_group": "Cmce", "property": "Bader charges", "method": {"name": "r²SCAN+rVV10, with Bader's analysis of the density", "program": "our DFT code", "known_error": "In our tests on over 100 crystals, our DFT code's and VASP's mean charges of an element differed by 0.01 e in the median, and by about 0.3 e at most, in perchlorates, where our DFT code's match a calculation with all the electrons."}, "notes": ["A Bader charge is not an oxidation state: in a salt it's usually smaller, and in an alloy it also counts how the atoms share the space.", "Our own script averages the atoms' charges, and gives any maximum of the density on a bond between two like atoms of a non-metal or metalloid to those atoms.", "The remaining notes are on the crystal's structure and ground state.", "r²SCAN+rVV10 can choose the wrong magnetic order, or give one to a crystal that really has none."], "caution": "The crystal's structure or ground state is in some doubt; see the notes after the results.", "structure": {"cell": {"a": 17.799, "b": 8.672, "c": 8.692}, "sites": [["Rb", "4a", 0, 0, 0], ["Rb", "16g", 0.1398, 0.1748, 0.3266], ["As", "8f", 0, 0.0983, 0.5984], ["Br", "8d", 0.2057, 0, 0]], "relaxed_in": "r²SCAN+rVV10", "starting_structure": "a calculated one from the Alexandria database"}, "values": {"mean_charges_e": {"Rb": 0.77, "As": -1.08, "Br": -0.85}, "mean_basin_volumes_Å3": {"Rb": 30.1, "As": 45.4, "Br": 46.8}}, "ground_state": {"method": "r²SCAN+rVV10", "program": "our DFT code", "energy_above_hull_meV_per_atom": 10, "magnetic_order": "antiferromagnetic"}, "notes_on_the_results": {"notes": ["The remaining notes are on the crystal's structure and ground state.", "In r²SCAN+rVV10, a gap as narrow as this crystal's is often half the real one, or less."]}, "run_times": {"this_property": ["Our DFT code, r²SCAN+rVV10 single point with Bader charges (18 atoms, 72 k-points, spin-polarised): 68 s on 16 vCPUs (Intel Xeon)."]}}